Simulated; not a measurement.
{"formula": "LiSn(NH2)3", "space_group": "P2_1/c", "property": "infrared spectrum", "method": {"name": "r²SCAN+rVV10, from the harmonic vibrations at Γ and the Born charges, with the response to a field in r²SCAN", "program": "dft", "known_error": "In our tests of r²SCAN on 200 measured infrared and Raman lines of 41 crystals, half of the frequencies were within 1.6% and nine in ten within 7%, soft ones worst, but no intensity was compared with a measurement."}, "notes": ["By symmetry, the optical modes are 33Ag + 33Bg, seen in Raman spectra alone; and 32Au + 31Bu, seen in infrared spectra alone.", "Only a few kinds of bond are examined in naming a mode's motion, so it may also stretch others.", "The lines are at their harmonic, transverse frequencies. Stability away from Γ wasn't calculated. Intensities are areas, averaged over directions and for a mole of the formula as it's written. A relative one has the largest as 100, and is null where symmetry forbids the line. Brackets give the direction of the field that is absorbed. Only the main shares of the kinetic energy are given.", "Harmonic stretches of bonds to H lie several per cent above the real ones.", "The values leave out spin–orbit coupling.", "The remaining notes are on the crystal's structure and ground state.", "The gap in r²SCAN+rVV10 is typically 20 to 30% too narrow, by our tests."], "values": {"infrared_active_lines": 63, "strongest_line_cm-1": 469, "its_intensity_km_per_mol": 428, "total_intensity_km_per_mol": 2642, "highest_polar_longitudinal_frequency_cm-1": 3559, "lines": [{"frequency_cm-1": 40, "symmetry": "Ag", "relative_intensity": null, "raman_active": true, "kinetic_energy": "Sn 83%"}, {"frequency_cm-1": 46, "symmetry": "Bg", "relative_intensity": null, "raman_active": true, "kinetic_energy": "Sn 74%, N 18%"}, {"frequency_cm-1": 50, "symmetry": "Au (∥ b)", "relative_intensity": 0, "raman_active": false, "kinetic_energy": "Sn 62%, N 29%"}, {"frequency_cm-1": 53, "symmetry": "Au (∥ b)", "relative_intensity": 0, "raman_active": false, "kinetic_energy": "Sn 82%"}, {"frequency_cm-1": 55, "symmetry": "Ag", "relative_intensity": null, "raman_active": true, "kinetic_energy": "Sn 71%, N 22%"}, {"frequency_cm-1": 57, "symmetry": "Bg", "relative_intensity": null, "raman_active": true, "kinetic_energy": "Sn 79%, N 17%"}, {"frequency_cm-1": 59, "symmetry": "Bu (⊥ b)", "relative_intensity": 0, "raman_active": false, "kinetic_energy": "Sn 50%, N 34%"}, {"frequency_cm-1": 68, "symmetry": "Ag", "relative_intensity": null, "raman_active": true, "kinetic_energy": "Sn 75%, N 18%"}, {"frequency_cm-1": 70, "symmetry": "Bg", "relative_intensity": null, "raman_active": true, "kinetic_energy": "N 61%, H 25%", "motion": "shifts NH₂ groups"}, {"frequency_cm-1": 73, "symmetry": "Bu (⊥ b)", "relative_intensity": 0, "raman_active": false, "kinetic_energy": "N 47%, Sn 28%, Li 17%"}, {"frequency_cm-1": 78, "symmetry": "Au (∥ b)", "relative_intensity": 0, "raman_active": false, "kinetic_energy": "N 57%, H 20%, Sn 19%", "motion": "shifts NH₂ groups"}, {"frequency_cm-1": 83, "symmetry": "Bg", "relative_intensity": null, "raman_active": true, "kinetic_energy": "Sn 79%, N 17%"}, {"frequency_cm-1": 94, "symmetry": "Ag", "relative_intensity": null, "raman_active": true, "kinetic_energy": "N 66%, H 23%", "motion": "shifts NH₂ groups"}, {"frequency_cm-1": 95, "symmetry": "Bu (⊥ b)", "relative_intensity": 0, "raman_active": false, "kinetic_energy": "N 51%, H 26%, Sn 17%", "motion": "shifts NH₂ groups"}, {"frequency_cm-1": 112, "symmetry": "Au (∥ b)", "relative_intensity": 1, "raman_active": false, "kinetic_energy": "N 48%, Li 25%, H 20%", "motion": "shifts NH₂ groups"}, {"frequency_cm-1": 114, "symmetry": "Ag", "relative_intensity": null, "raman_active": true, "kinetic_energy": "N 57%, H 20%, Li 16%", "motion": "shifts NH₂ groups"}, {"frequency_cm-1": 117, "symmetry": "Bu (⊥ b)", "relative_intensity": 0, "raman_active": false, "kinetic_energy": "N 51%, H 26%", "motion": "shifts NH₂ groups"}, {"frequency_cm-1": 143, "symmetry": "Bg", "relative_intensity": null, "raman_active": true, "kinetic_energy": "N 57%, Li 23%, H 15%", "motion": "shifts NH₂ groups"}, {"frequency_cm-1": 176, "symmetry": "Bg", "relative_intensity": null, "raman_active": true, "kinetic_energy": "N 55%, H 31%", "motion": "shifts NH₂ groups"}, {"frequency_cm-1": 176, "symmetry": "Au (∥ b)", "relative_intensity": 0, "raman_active": false, "kinetic_energy": "N 58%, H 29%", "motion": "shifts NH₂ groups"}, {"frequency_cm-1": 178, "symmetry": "Ag", "relative_intensity": null, "raman_active": true, "kinetic_energy": "N 46%, H 44%", "motion": "shifts NH₂ groups"}, {"frequency_cm-1": 186, "symmetry": "Bg", "relative_intensity": null, "raman_active": true, "kinetic_energy": "N 57%, H 34%", "motion": "shifts NH₂ groups"}, {"frequency_cm-1": 193, "symmetry": "Au (∥ b)", "relative_intensity": 0, "raman_active": false, "kinetic_energy": "N 65%, H 25%", "motion": "shifts NH₂ groups"}, {"frequency_cm-1": 193, "symmetry": "Bu (⊥ b)", "relative_intensity": 1, "raman_active": false, "kinetic_energy": "N 54%, H 35%", "motion": "shifts NH₂ groups"}, {"frequency_cm-1": 199, "symmetry": "Ag", "relative_intensity": null, "raman_active": true, "kinetic_energy": "N 44%, H 28%", "motion": "shifts NH₂ groups"}, {"frequency_cm-1": 205, "symmetry": "Au (∥ b)", "relative_intensity": 0, "raman_active": false, "kinetic_energy": "N 53%, H 22%, Li 19%", "motion": "shifts NH₂ groups"}, {"frequency_cm-1": 228, "symmetry": "Bu (⊥ b)", "relative_intensity": 3, "raman_active": false, "kinetic_energy": "N 63%", "motion": "shifts NH₂ groups"}, {"frequency_cm-1": 235, "symmetry": "Ag", "relative_intensity": null, "raman_active": true, "kinetic_energy": "N 71%, H 18%", "motion": "shifts NH₂ groups"}, {"frequency_cm-1": 247, "symmetry": "Au (∥ b)", "relative_intensity": 0, "raman_active": false, "kinetic_energy": "N 47%, H 28%", "motion": "shifts NH₂ groups"}, {"frequency_cm-1": 260, "symmetry": "Bg", "relative_intensity": null, "raman_active": true, "kinetic_energy": "N 56%, H 24%, Li 17%", "motion": "shifts NH₂ groups"}, {"frequency_cm-1": 261, "symmetry": "Bg", "relative_intensity": null, "raman_active": true, "kinetic_energy": "Li 47%, N 34%, H 19%"}, {"frequency_cm-1": 264, "symmetry": "Ag", "relative_intensity": null, "raman_active": true, "kinetic_energy": "Li 48%, N 39%"}, {"frequency_cm-1": 273, "symmetry": "Bu (⊥ b)", "relative_intensity": 0, "raman_active": false, "kinetic_energy": "N 45%, H 29%, Li 21%", "motion": "shifts NH₂ groups"}, {"frequency_cm-1": 294, "symmetry": "Bg", "relative_intensity": null, "raman_active": true, "kinetic_energy": "N 60%, H 33%", "motion": "shifts NH₂ groups"}, {"frequency_cm-1": 301, "symmetry": "Ag", "relative_intensity": null, "raman_active": true, "kinetic_energy": "N 68%, H 27%", "motion": "shifts NH₂ groups"}, {"frequency_cm-1": 333, "symmetry": "Bu (⊥ b)", "relative_intensity": 0, "raman_active": false, "kinetic_energy": "H 45%, N 35%, Li 19%"}, {"frequency_cm-1": 340, "symmetry": "Au (∥ b)", "relative_intensity": 9, "raman_active": false, "kinetic_energy": "H 41%, N 36%, Li 22%"}, {"frequency_cm-1": 352, "symmetry": "Bg", "relative_intensity": null, "raman_active": true, "kinetic_energy": "H 57%, N 40%", "motion": "turns NH₂ groups"}, {"frequency_cm-1": 360, "symmetry": "Bu (⊥ b)", "relative_intensity": 1, "raman_active": false, "kinetic_energy": "H 42%, N 38%, Li 18%"}, {"frequency_cm-1": 367, "symmetry": "Au (∥ b)", "relative_intensity": 2, "raman_active": false, "kinetic_energy": "N 38%, H 35%, Li 26%"}, {"frequency_cm-1": 385, "symmetry": "Ag", "relative_intensity": null, "raman_active": true, "kinetic_energy": "H 64%, N 24%", "motion": "turns NH₂ groups"}, {"frequency_cm-1": 391, "symmetry": "Ag", "relative_intensity": null, "raman_active": true, "kinetic_energy": "H 63%, N 34%", "motion": "turns NH₂ groups"}, {"frequency_cm-1": 398, "symmetry": "Au (∥ b)", "relative_intensity": 4, "raman_active": false, "kinetic_energy": "N 52%, H 37%"}, {"frequency_cm-1": 406, "symmetry": "Bg", "relative_intensity": null, "raman_active": true, "kinetic_energy": "H 54%, N 31%, Li 15%", "motion": "turns NH₂ groups"}, {"frequency_cm-1": 411, "symmetry": "Bu (⊥ b)", "relative_intensity": 17, "raman_active": false, "kinetic_energy": "N 66%, H 15%", "motion": "shifts NH₂ groups"}, {"frequency_cm-1": 413, "symmetry": "Ag", "relative_intensity": null, "raman_active": true, "kinetic_energy": "N 75%", "motion": "shifts NH₂ groups"}, {"frequency_cm-1": 414, "symmetry": "Bu (⊥ b)", "relative_intensity": 6, "raman_active": false, "kinetic_energy": "H 39%, N 34%, Li 23%"}, {"frequency_cm-1": 416, "symmetry": "Au (∥ b)", "relative_intensity": 11, "raman_active": false, "kinetic_energy": "H 48%, N 36%", "motion": "turns NH₂ groups"}, {"frequency_cm-1": 421, "symmetry": "Bg", "relative_intensity": null, "raman_active": true, "kinetic_energy": "N 75%", "motion": "shifts NH₂ groups"}, {"frequency_cm-1": 444, "symmetry": "Ag", "relative_intensity": null, "raman_active": true, "kinetic_energy": "N 66%, H 15%", "motion": "shifts NH₂ groups"}, {"frequency_cm-1": 447, "symmetry": "Bu (⊥ b)", "relative_intensity": 45, "raman_active": false, "kinetic_energy": "N 77%", "motion": "shifts NH₂ groups"}, {"frequency_cm-1": 450, "symmetry": "Bg", "relative_intensity": null, "raman_active": true, "kinetic_energy": "N 52%, H 27%, Li 16%"}, {"frequency_cm-1": 455, "symmetry": "Au (∥ b)", "relative_intensity": 22, "raman_active": false, "kinetic_energy": "N 55%, H 28%", "motion": "shifts NH₂ groups"}, {"frequency_cm-1": 458, "symmetry": "Ag", "relative_intensity": null, "raman_active": true, "kinetic_energy": "N 62%, H 17%", "motion": "shifts NH₂ groups"}, {"frequency_cm-1": 467, "symmetry": "Au (∥ b)", "relative_intensity": 0, "raman_active": false, "kinetic_energy": "N 49%, H 28%, Li 18%"}, {"frequency_cm-1": 469, "symmetry": "Bu (⊥ b)", "relative_intensity": 100, "raman_active": false, "kinetic_energy": "N 35%, H 33%, Li 28%"}, {"frequency_cm-1": 471, "symmetry": "Bg", "relative_intensity": null, "raman_active": true, "kinetic_energy": "N 68%, Li 17%", "motion": "shifts NH₂ groups"}, {"frequency_cm-1": 476, "symmetry": "Bu (⊥ b)", "relative_intensity": 7, "raman_active": false, "kinetic_energy": "N 45%, H 38%"}, {"frequency_cm-1": 478, "symmetry": "Au (∥ b)", "relative_intensity": 8, "raman_active": false, "kinetic_energy": "N 47%, Li 29%, H 21%"}, {"frequency_cm-1": 492, "symmetry": "Bu (⊥ b)", "relative_intensity": 67, "raman_active": false, "kinetic_energy": "N 50%, H 25%, Li 20%"}, {"frequency_cm-1": 494, "symmetry": "Ag", "relative_intensity": null, "raman_active": true, "kinetic_energy": "N 58%, H 28%", "motion": "shifts NH₂ groups"}, {"frequency_cm-1": 501, "symmetry": "Bg", "relative_intensity": null, "raman_active": true, "kinetic_energy": "N 52%, H 27%, Li 18%"}, {"frequency_cm-1": 501, "symmetry": "Au (∥ b)", "relative_intensity": 3, "raman_active": false, "kinetic_energy": "N 60%, H 19%, Li 16%", "motion": "shifts NH₂ groups"}, {"frequency_cm-1": 519, "symmetry": "Ag", "relative_intensity": null, "raman_active": true, "kinetic_energy": "Li 70%, H 18%"}, {"frequency_cm-1": 520, "symmetry": "Bg", "relative_intensity": null, "raman_active": true, "kinetic_energy": "Li 62%, H 22%, N 15%"}, {"frequency_cm-1": 532, "symmetry": "Ag", "relative_intensity": null, "raman_active": true, "kinetic_energy": "Li 68%, N 17%"}, {"frequency_cm-1": 542, "symmetry": "Bu (⊥ b)", "relative_intensity": 10, "raman_active": false, "kinetic_energy": "Li 63%, N 19%, H 19%"}, {"frequency_cm-1": 542, "symmetry": "Au (∥ b)", "relative_intensity": 70, "raman_active": false, "kinetic_energy": "Li 67%, N 21%"}, {"frequency_cm-1": 554, "symmetry": "Bg", "relative_intensity": null, "raman_active": true, "kinetic_energy": "Li 54%, H 24%, N 20%"}, {"frequency_cm-1": 612, "symmetry": "Bu (⊥ b)", "relative_intensity": 15, "raman_active": false, "kinetic_energy": "H 87%", "motion": "turns NH₂ groups"}, {"frequency_cm-1": 616, "symmetry": "Au (∥ b)", "relative_intensity": 18, "raman_active": false, "kinetic_energy": "H 84%", "motion": "turns NH₂ groups"}, {"frequency_cm-1": 625, "symmetry": "Bg", "relative_intensity": null, "raman_active": true, "kinetic_energy": "H 86%", "motion": "turns NH₂ groups"}, {"frequency_cm-1": 629, "symmetry": "Ag", "relative_intensity": null, "raman_active": true, "kinetic_energy": "H 90%", "motion": "turns NH₂ groups"}, {"frequency_cm-1": 664, "symmetry": "Ag", "relative_intensity": null, "raman_active": true, "kinetic_energy": "H 90%", "motion": "turns NH₂ groups"}, {"frequency_cm-1": 670, "symmetry": "Bg", "relative_intensity": null, "raman_active": true, "kinetic_energy": "H 85%", "motion": "turns NH₂ groups"}, {"frequency_cm-1": 676, "symmetry": "Bu (⊥ b)", "relative_intensity": 24, "raman_active": false, "kinetic_energy": "H 85%", "motion": "turns NH₂ groups"}, {"frequency_cm-1": 678, "symmetry": "Au (∥ b)", "relative_intensity": 0, "raman_active": false, "kinetic_energy": "H 90%", "motion": "turns NH₂ groups"}, {"frequency_cm-1": 705, "symmetry": "Ag", "relative_intensity": null, "raman_active": true, "kinetic_energy": "H 94%", "motion": "turns NH₂ groups"}, {"frequency_cm-1": 720, "symmetry": "Bg", "relative_intensity": null, "raman_active": true, "kinetic_energy": "H 93%", "motion": "turns NH₂ groups"}, {"frequency_cm-1": 723, "symmetry": "Bu (⊥ b)", "relative_intensity": 5, "raman_active": false, "kinetic_energy": "H 95%", "motion": "turns NH₂ groups"}, {"frequency_cm-1": 729, "symmetry": "Au (∥ b)", "relative_intensity": 0, "raman_active": false, "kinetic_energy": "H 94%", "motion": "turns NH₂ groups"}, {"frequency_cm-1": 756, "symmetry": "Bu (⊥ b)", "relative_intensity": 18, "raman_active": false, "kinetic_energy": "H 86%", "motion": "turns NH₂ groups"}, {"frequency_cm-1": 757, "symmetry": "Au (∥ b)", "relative_intensity": 0, "raman_active": false, "kinetic_energy": "H 85%", "motion": "turns NH₂ groups"}, {"frequency_cm-1": 759, "symmetry": "Bg", "relative_intensity": null, "raman_active": true, "kinetic_energy": "H 87%", "motion": "turns NH₂ groups"}, {"frequency_cm-1": 768, "symmetry": "Ag", "relative_intensity": null, "raman_active": true, "kinetic_energy": "H 87%", "motion": "turns NH₂ groups"}, {"frequency_cm-1": 789, "symmetry": "Bg", "relative_intensity": null, "raman_active": true, "kinetic_energy": "H 93%", "motion": "turns NH₂ groups"}, {"frequency_cm-1": 800, "symmetry": "Au (∥ b)", "relative_intensity": 14, "raman_active": false, "kinetic_energy": "H 90%", "motion": "turns NH₂ groups"}, {"frequency_cm-1": 809, "symmetry": "Ag", "relative_intensity": null, "raman_active": true, "kinetic_energy": "H 93%", "motion": "turns NH₂ groups"}, {"frequency_cm-1": 813, "symmetry": "Bu (⊥ b)", "relative_intensity": 6, "raman_active": false, "kinetic_energy": "H 91%", "motion": "turns NH₂ groups"}, {"frequency_cm-1": 825, "symmetry": "Ag", "relative_intensity": null, "raman_active": true, "kinetic_energy": "H 91%", "motion": "turns NH₂ groups"}, {"frequency_cm-1": 829, "symmetry": "Au (∥ b)", "relative_intensity": 20, "raman_active": false, "kinetic_energy": "H 92%", "motion": "turns NH₂ groups"}, {"frequency_cm-1": 836, "symmetry": "Bu (⊥ b)", "relative_intensity": 10, "raman_active": false, "kinetic_energy": "H 92%", "motion": "turns NH₂ groups"}, {"frequency_cm-1": 852, "symmetry": "Bg", "relative_intensity": null, "raman_active": true, "kinetic_energy": "H 91%", "motion": "turns NH₂ groups"}, {"frequency_cm-1": 1511, "symmetry": "Bu (⊥ b)", "relative_intensity": 14, "raman_active": false, "kinetic_energy": "H 92%", "motion": "bends NH₂ groups"}, {"frequency_cm-1": 1511, "symmetry": "Ag", "relative_intensity": null, "raman_active": true, "kinetic_energy": "H 92%", "motion": "bends NH₂ groups"}, {"frequency_cm-1": 1512, "symmetry": "Au (∥ b)", "relative_intensity": 10, "raman_active": false, "kinetic_energy": "H 92%", "motion": "bends NH₂ groups"}, {"frequency_cm-1": 1522, "symmetry": "Bg", "relative_intensity": null, "raman_active": true, "kinetic_energy": "H 92%", "motion": "bends NH₂ groups"}, {"frequency_cm-1": 1530, "symmetry": "Bg", "relative_intensity": null, "raman_active": true, "kinetic_energy": "H 93%", "motion": "bends NH₂ groups"}, {"frequency_cm-1": 1530, "symmetry": "Au (∥ b)", "relative_intensity": 4, "raman_active": false, "kinetic_energy": "H 92%", "motion": "bends NH₂ groups"}, {"frequency_cm-1": 1535, "symmetry": "Ag", "relative_intensity": null, "raman_active": true, "kinetic_energy": "H 92%", "motion": "bends NH₂ groups"}, {"frequency_cm-1": 1539, "symmetry": "Bu (⊥ b)", "relative_intensity": 0, "raman_active": false, "kinetic_energy": "H 93%", "motion": "bends NH₂ groups"}, {"frequency_cm-1": 1557, "symmetry": "Au (∥ b)", "relative_intensity": 0, "raman_active": false, "kinetic_energy": "H 93%", "motion": "bends NH₂ groups"}, {"frequency_cm-1": 1563, "symmetry": "Ag", "relative_intensity": null, "raman_active": true, "kinetic_energy": "H 93%", "motion": "bends NH₂ groups"}, {"frequency_cm-1": 1564, "symmetry": "Bg", "relative_intensity": null, "raman_active": true, "kinetic_energy": "H 93%", "motion": "bends NH₂ groups"}, {"frequency_cm-1": 1565, "symmetry": "Bu (⊥ b)", "relative_intensity": 13, "raman_active": false, "kinetic_energy": "H 93%", "motion": "bends NH₂ groups"}, {"frequency_cm-1": 3390, "symmetry": "Ag", "relative_intensity": null, "raman_active": true, "kinetic_energy": "H 95%", "motion": "stretches N–H symmetrically"}, {"frequency_cm-1": 3391, "symmetry": "Au (∥ b)", "relative_intensity": 6, "raman_active": false, "kinetic_energy": "H 95%", "motion": "stretches N–H symmetrically"}, {"frequency_cm-1": 3392, "symmetry": "Bu (⊥ b)", "relative_intensity": 19, "raman_active": false, "kinetic_energy": "H 95%", "motion": "stretches N–H symmetrically"}, {"frequency_cm-1": 3392, "symmetry": "Bg", "relative_intensity": null, "raman_active": true, "kinetic_energy": "H 95%", "motion": "stretches N–H symmetrically"}, {"frequency_cm-1": 3411, "symmetry": "Au (∥ b)", "relative_intensity": 0, "raman_active": false, "kinetic_energy": "H 96%", "motion": "stretches N–H symmetrically"}, {"frequency_cm-1": 3411, "symmetry": "Bg", "relative_intensity": null, "raman_active": true, "kinetic_energy": "H 96%", "motion": "stretches N–H symmetrically"}, {"frequency_cm-1": 3411, "symmetry": "Ag", "relative_intensity": null, "raman_active": true, "kinetic_energy": "H 96%", "motion": "stretches N–H symmetrically"}, {"frequency_cm-1": 3411, "symmetry": "Bu (⊥ b)", "relative_intensity": 0, "raman_active": false, "kinetic_energy": "H 96%", "motion": "stretches N–H symmetrically"}, {"frequency_cm-1": 3462, "symmetry": "Ag", "relative_intensity": null, "raman_active": true, "kinetic_energy": "H 96%", "motion": "stretches N–H symmetrically"}, {"frequency_cm-1": 3462, "symmetry": "Au (∥ b)", "relative_intensity": 0, "raman_active": false, "kinetic_energy": "H 96%", "motion": "stretches N–H symmetrically"}, {"frequency_cm-1": 3462, "symmetry": "Bg", "relative_intensity": null, "raman_active": true, "kinetic_energy": "H 96%", "motion": "stretches N–H symmetrically"}, {"frequency_cm-1": 3462, "symmetry": "Bu (⊥ b)", "relative_intensity": 2, "raman_active": false, "kinetic_energy": "H 96%", "motion": "stretches N–H symmetrically"}, {"frequency_cm-1": 3484, "symmetry": "Ag", "relative_intensity": null, "raman_active": true, "kinetic_energy": "H 92%", "motion": "stretches N–H antisymmetrically"}, {"frequency_cm-1": 3485, "symmetry": "Bg", "relative_intensity": null, "raman_active": true, "kinetic_energy": "H 92%", "motion": "stretches N–H antisymmetrically"}, {"frequency_cm-1": 3485, "symmetry": "Au (∥ b)", "relative_intensity": 0, "raman_active": false, "kinetic_energy": "H 92%", "motion": "stretches N–H antisymmetrically"}, {"frequency_cm-1": 3485, "symmetry": "Bu (⊥ b)", "relative_intensity": 9, "raman_active": false, "kinetic_energy": "H 92%", "motion": "stretches N–H antisymmetrically"}, {"frequency_cm-1": 3500, "symmetry": "Ag", "relative_intensity": null, "raman_active": true, "kinetic_energy": "H 92%", "motion": "stretches N–H antisymmetrically"}, {"frequency_cm-1": 3500, "symmetry": "Bg", "relative_intensity": null, "raman_active": true, "kinetic_energy": "H 92%", "motion": "stretches N–H antisymmetrically"}, {"frequency_cm-1": 3501, "symmetry": "Au (∥ b)", "relative_intensity": 5, "raman_active": false, "kinetic_energy": "H 92%", "motion": "stretches N–H antisymmetrically"}, {"frequency_cm-1": 3501, "symmetry": "Bu (⊥ b)", "relative_intensity": 4, "raman_active": false, "kinetic_energy": "H 92%", "motion": "stretches N–H antisymmetrically"}, {"frequency_cm-1": 3558, "symmetry": "Ag", "relative_intensity": null, "raman_active": true, "kinetic_energy": "H 92%", "motion": "stretches N–H antisymmetrically"}, {"frequency_cm-1": 3558, "symmetry": "Bg", "relative_intensity": null, "raman_active": true, "kinetic_energy": "H 92%", "motion": "stretches N–H antisymmetrically"}, {"frequency_cm-1": 3559, "symmetry": "Bu (⊥ b)", "relative_intensity": 5, "raman_active": false, "kinetic_energy": "H 92%", "motion": "stretches N–H antisymmetrically"}, {"frequency_cm-1": 3559, "symmetry": "Au (∥ b)", "relative_intensity": 0, "raman_active": false, "kinetic_energy": "H 92%", "motion": "stretches N–H antisymmetrically"}]}, "structure": {"cell": {"a": 7.978, "b": 7.034, "c": 11.637, "beta": 134.88}, "sites": [["Li", "4e", 0.122, 0.012, 0.4703], ["Sn", "4e", 0.2041, 0.6451, 0.7275], ["N", "4e", 0.1617, 0.2226, 0.9267], ["N", "4e", 0.2511, 0.6978, 0.9307], ["N", "4e", 0.2537, 0.5589, 0.1974], ["H", "4e", 0.1969, 0.6679, 0.4245], ["H", "4e", 0.2078, 0.2171, 0.8647], ["H", "4e", 0.2753, 0.1362, 0.0245], ["H", "4e", 0.2891, 0.0191, 0.7863], ["H", "4e", 0.4072, 0.5486, 0.2256], ["H", "4e", 0.4267, 0.6944, 1.0355]], "relaxed_in": "r²SCAN+rVV10", "starting_structure": "a calculated one from the Materials Project"}, "ground_state": {"method": "r²SCAN+rVV10", "program": "dft", "energy_above_hull_meV_per_atom": 0, "magnetic_order": "none"}, "notes_on_the_results": {"notes": ["The Born charges, as means over directions and each element's atoms, are 0.96 for Li, 1.69 for Sn, −1.24 for N and 0.18 for H. A line's dipole needn't follow from the mean Born charges, since their principal values run from −2.06 to −0.75 for N."]}, "run_times": {"this_property": ["r²SCAN+rVV10 finite-difference Γ-point phonons with their ground state (44 atoms, 24 k-points): 5.4 min on 16 vCPUs (AMD EPYC).", "r²SCAN DFPT permittivity and Born charges with their ground state (44 atoms, 24 k-points, further k-points of its own for the field's response): 32 s on 16 vCPUs (AMD EPYC).", "Together these used 95 vCPU-minutes."]}}